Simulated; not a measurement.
{"formula": "Ag2CO3", "space_group": "P31c", "property": "orbital make-up of the electronic states", "method": {"name": "r²SCAN, with Löwdin's projections of the states", "program": "our DFT code", "known_error": "In our tests on 61 crystals, our DFT code and VASP agreed within 0.05 eV on a centre and 1 point on a share nine times in ten, but another choice of orbitals often changes a share by 10 to 60% of itself, and typically moves a centre by 0.1 eV, or by 0.3 for an early metal's d and 0.7 for a metal's p."}, "notes": ["Our DFT code projects the states on free atoms' orbitals, made orthogonal by Löwdin's method, and our own script averages over energy, so counts and shares are approximate.", "A shell's centre is the mean energy of the middle 80% of its filled states, over all its element's atoms, and its marks are the means around their 10% and 90% points. Its count includes its share of the bonds, so a formally empty shell has one too.", "What a shell has below the lowest energy that is counted, as in the 2s bands of N, O and F, is left out, so its count can be short.", "Energies are from the valence-band top, and states are counted down to −12 eV. A shell may have gaps between its marks, so its centre is a mean and needn't be a level. Weight in a distant band can pull a mark far out, and the centre too.", "The shares of the highest filled and the lowest empty state are means over any states that are degenerate with them. Those within 0.3 eV can differ, since a flatter band nearby can outweigh that state.", "The remaining notes are on the crystal's structure and ground state.", "A real form can lie above another if it is made at high pressure or temperature. DFT can also misrank two forms, as r²SCAN puts rutile above anatase, and hcp Co above bcc.", "r²SCAN puts Cu's and Ag's filled d levels too high, so such a compound's gap is typically 0.8 to 1.5 eV too narrow, and can close."], "caution": "Some of these results are doubtful; see the notes after them.", "structure": {"cell": {"a": 9.305, "c": 6.145}, "sites": [["Ag", "6c", 0.0187, 0.3499, 0], ["Ag", "6c", 0.0301, 0.6961, 0.2155], ["C", "2a", 0, 0, 0.1215], ["C", "2b", "1/3", "2/3", 0.2788], ["C", "2b", "1/3", "2/3", 0.7665], ["O", "6c", 0.0765, 0.1593, 0.6221], ["O", "6c", 0.1741, 0.5796, 0.2784], ["O", "6c", 0.2375, 0.5075, 0.7648]], "relaxed_in": "r²SCAN", "starting_structure": "a calculated one from the Materials Project"}, "values": {"filled_shells": {"Ag 4d": {"electrons_per_atom": 9.9, "centre_eV": -2.66, "lower_mark_eV": -4.2, "upper_mark_eV": -1.4}, "C 2p": {"electrons_per_atom": 1.4, "centre_eV": -7.41, "lower_mark_eV": -8.4, "upper_mark_eV": -4.8}, "O 2p": {"electrons_per_atom": 4.8, "centre_eV": -4.74, "lower_mark_eV": -8.8, "upper_mark_eV": -1.3}}, "shares_within_0.3_eV_of_the_valence_band_top_percent": {"O 2p": 56, "Ag 4d": 39, "the rest": 5}, "shares_within_0.3_eV_of_the_conduction_band_bottom_percent": {"Ag 4d": 17, "O 2p": 12, "C 2p": 1, "the rest": 71}, "shares_of_the_highest_filled_state_percent": {"O 2p": 56, "Ag 4d": 41, "the rest": 3}, "shares_of_the_lowest_empty_state_percent": {"Ag 4d": 20, "O 2p": 12, "the rest": 68}}, "ground_state": {"method": "r²SCAN", "program": "our DFT code", "energy_above_hull_meV_per_atom": 28, "magnetic_order": "none"}, "notes_on_the_results": {"notes": ["The rest of the states lies in shells that aren't named, such as most elements' outer s, or in no orbital, as between the atoms. At the conduction-band bottom it is so large that the named shells are a poor description. Most metals' empty p shells aren't projected on, so their neighbours' counts and shares take in part of that weight.", "The remaining notes are on the crystal's structure and ground state.", "The crystal lies 28 meV per atom above another structure of this formula, a measured one (COD 1007035) in space group P2_1/m."]}, "run_times": {"this_property": ["Our DFT code, r²SCAN single point with density of states (36 atoms, 36 k-points, 441-point k-mesh for the density of states): 79 s on 16 vCPUs (AMD EPYC)."]}}